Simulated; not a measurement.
{"formula": "WMoSe4", "space_group": "Cmm2", "property": "point defect", "of": {"defect": "interstitial H"}, "method": {"name": "HSE06 supercell at one k-point, with the atoms held where r²SCAN+rVV10 left them after a search in PBEsol, and corrected for its size", "program": "VASP 6.6.1, with our DFT code for the band gap and the permittivities, and pydefect 0.10.1 for the correction", "known_error": "This sort of defect wasn't checked systematically, but donors' levels deeper than 0.1 eV were 0.3 eV from measured ones on average, and anion vacancies' 0.5 eV."}, "notes": ["Charges from +1 to −1 were calculated, in a supercell of 48 atoms whose images lie 10.1 Å apart. There, at one mean-value k-point, away from Γ, VASP relaxed 15 defect structures with PBEsol, and then, with r²SCAN+rVV10, the best at each charge that the defect held. A relaxation stops, often at its first step in the second functional, once it is predicted to gain under 4 meV more in the first or 8 meV in the second, and that gain is counted. One that runs out of steps may have up to 50 meV left. The size correction (after Kumagai and Oba) uses a static permittivity of 6.2 to 15.4 by axis.", "Only its likeliest places were calculated, so a lower one may have been missed. Only the nearest neighbours are listed, so longer bonds may be left out."], "caution": "The crystal's structure or ground state is in some doubt; see the notes after the results.", "values": {"host_band_gap_eV": 1.5, "stable_charges": [1, 0], "transition_levels": [{"charges": "+1/0", "above_valence_band_eV": 1.06, "below_conduction_band_eV": 0.44}]}, "structure": {"cell": {"a": 3.311, "b": 13.329, "c": 5.713}, "sites": [["W", "2a", 0, 0, 0], ["Mo", "2b", 0, 0.5, 0.4978], ["Se", "4e", 0, 0.1247, 0.3323], ["Se", "4e", 0, 0.3756, 0.8327]], "relaxed_in": "r²SCAN+rVV10", "starting_structure": "a calculated one from the Open Quantum Materials Database"}, "ground_state": {"method": "r²SCAN+rVV10", "program": "our DFT code", "energy_above_hull_meV_per_atom": 6, "magnetic_order": "none"}, "notes_on_the_results": {"notes": ["VASP then ran HSE06 on three of the defect's structures and on the perfect cell, with the atoms held. Those are the states that were stable in r²SCAN or might become so, and the hybrid hasn't tested any other charge. The valence-band top is the perfect cell's highest level, moved by r²SCAN's step from its k-point to the true top, and the gap of 1.5 eV is HSE06's by our DFT code. These values leave out spin–orbit coupling, which narrows the ground state's gap by 0.04 eV.", "As the Fermi level rises through the gap, the defect's charge goes from +1 to 0. (+1/0) lies 1.06 eV above the valence-band top and 0.44 eV below the conduction-band bottom. No negative state was found to be stable in the gap (though the crossing (0/−1) lies only 0.12 eV inside the conduction band).", "Counting from the valence-band top, the study from r²SCAN+rVV10's energies, in the same gap, has (+1/0) at 1.02 eV; (0/−1) at 1.46 eV. Not all of that study's levels are settled.", "At a charge of +1, it has 2 W at 1.91 Å and 1 Mo at 1.91 Å. At a charge of 0, with one unpaired electron and 65% of the atoms' spin on one Mo, it has 2 W at 1.89 Å and 1 Mo at 2.06 Å.", "The remaining notes are on the crystal's structure and ground state.", "Another structure of this formula, one from the Materials Project in space group P-6m2, lies 5 meV per atom below the crystal.", "At its size, the gap in r²SCAN+rVV10 is typically 20 to 40% too narrow, by our tests, and can be under half the real one."]}, "run_times": {"this_property": ["Our DFT code, r²SCAN single point, 2 runs (6 atoms): 8 s (80 k-points) and 12 s (360 k-points) on 4 vCPUs (AMD EPYC).", "Our DFT code, r²SCAN single point with band energies, 4 runs (6 atoms): from 9 s (80 k-points, bands at 10 k-points) to 15 s (80 k-points, bands at 100 k-points) on 4 vCPUs (AMD EPYC), summing to 47 s.", "Our DFT code, HSE06 single point with band energies (6 atoms, 144 k-points, bands at 4 k-points): 81 s on 16 vCPUs (AMD EPYC).", "Our DFT code, r²SCAN DFPT Γ-point phonons, permittivity and Born charges with their ground state (6 atoms, 144 k-points, further k-points of its own for the field's response): 37 s on 16 vCPUs (AMD EPYC).", "pydefect, finite-size charge corrections, 17 runs: 2 to 3 s each on 4 vCPUs, summing to 35 s.", "Its runs, timed or not, include those on the perfect crystal, and the semilocal search for the defect's structures."]}}